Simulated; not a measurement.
{"property": "binding energies and charge levels of a defect pair", "host": "β-Ga₂O₃", "formula": "Ga2O3", "space_group": "C2/m", "defect": "Hf on a site of Ga next to N on a site of O", "symbol": "Hf_Ga–N_O", "method": "The defects' values and the gaps are calculated by DFT, and not measured. The main ones are the hybrid HSE06's, with PBE0's and r²SCAN's beside them where those were obtained. The program is the DFT code, a plane-wave PAW code, at 420 eV, with one mean-value k-point in each supercell. In every functional the cell is held at r²SCAN's lattice, and the host's sites and the distances between them are r²SCAN's. At each charge r²SCAN relaxed many starts in the small cell (sites, bonds made or broken, spins and random moves), and the best of those in the main cell. HSE06 then relaxed the best few at the charges that might be stable, with further starts where a carrier might settle on one atom. PBE0, whose gap is wider, relaxed HSE06's lowest states again. Charged cells have Kumagai and Oba's correction (Phys. Rev. B 89, 195205), by our own code, with the static permittivity. Band edges are the perfect crystal's in the same functional, a hybrid's from a coarse mesh plus r²SCAN's change to a fine one, and they aren't shifted to the measured gap. As a check of the size, r²SCAN's lowest structures were relaxed again in the large cell. There is no spin–orbit coupling, dispersion term or vibrational energy. Each run's spin is collinear and fixed. Open shells with no net spin were tried only on dangling bonds in a covalent crystal, or where some moments had turned over by themselves. Holes on separate anions were mostly tried only with parallel spins, so their net spin is undecided.", "known_error": "Against 60 measured levels of pairs, most of them in Si and none a deep one in an oxide, this method's HSE06 missed by 0.09 eV on average and by at most 0.42, so close levels or spins may be in the wrong order, and 14 of the 60 came out metastable or at or beyond a band's edge. Against 18 measured binding energies HSE06 missed by 0.21 eV on average and by at most 0.74, nearly always binding too strongly. Other functionals' values weren't checked against measurements. Levels in wide-gap oxides and nitrides are probably less sure, since they move with the share of exact exchange. The large cell moved about 95% of r²SCAN's levels and bindings by 0.09 eV or less, though it tends to move a layered host's further. Searching 61 defects again, with three times the random moves, found a lower state in HSE06 for 5 of them, by 0.2 to 0.5 eV, and at 7 of 183 stable charges.", "definitions": "The two parts are nearest neighbours of their kinds of site, and an interstitial lies beside its partner or on an atom beside it. A binding energy is the separate parts' energy less the pair's, so it's positive where they attract. At a fixed charge the parts share it in the cheapest way that their counted states allow, which may leave a hole (h⁺) or an electron (e⁻) to the crystal. At a given Fermi level each has its own stable charge, and electrons come and go at that level. A neutral defect is the lowest of its neutral state and its charged ones with their carriers given to the crystal, at the band's edge or self-trapped. Each charge has the lowest sites, shape and spin that were found for it, so a level may join states on unlike sites. Levels are thermodynamic. Stable charges, structures and unlabelled values are HSE06's. A level at or just beyond an edge is of a localised state, and may lie inside the real gap, above all where HSE06's is too narrow. Another functional's values are for the same charges, from its own valence band, and may lie outside its own gap. They're left out where no such state was obtained in it, or its lowest isn't counted. A state isn't counted if a carrier has over 30% of its weight spread on the far half of the atoms, so shallow, hydrogen-like levels are missing, and such a donor or acceptor shows as charged across the gap. Nor is one in which the host breaks down at an extreme charge, by joining its anions with more holes than the parts bring or by further atoms leaving their sites, though most that have a milder charge's shape do count, as do most pairs with v_O at +2. Such states weren't searched in full. A state's energy is its cell's less the perfect cell's, with its electrons exchanged at the valence band's top and no reservoir for its atoms. Its nearest atoms are in Å from its middle. An atom's moment is the spin in its share of the cell, which can be a neighbour's dangling bond's. A small v is a vacancy.", "notes_with_values_in_HSE06_unless_they_name_another_method": ["Some of these results are doubtful; see the notes after them."], "band_gap_eV": {"HSE06": 4.18, "PBE0": 4.9, "r2SCAN": 3.03}, "binding_energies": {"at_fixed_charge": [{"reaction": "Hf_Ga(+1) + N_O(+2) → Hf_Ga–N_O(+3)", "binding_eV": {"HSE06": -0.93, "PBE0": -0.93, "r2SCAN": -0.9, "r2SCAN_in_the_large_cell": -0.9}}, {"reaction": "Hf_Ga(+1) + N_O(+1) → Hf_Ga–N_O(+2)", "binding_eV": {"HSE06": -0.63, "PBE0": -0.63, "r2SCAN": -0.61, "r2SCAN_in_the_large_cell": -0.62}}, {"reaction": "Hf_Ga(+1) + N_O(0) → Hf_Ga–N_O(+1)", "binding_eV": {"HSE06": -0.36, "PBE0": -0.37, "r2SCAN": -0.35, "r2SCAN_in_the_large_cell": -0.35}}, {"reaction": "Hf_Ga(+1) + N_O(-1) → Hf_Ga–N_O(0)", "binding_eV": {"HSE06": 0.42, "PBE0": 0.42, "r2SCAN": 0.42, "r2SCAN_in_the_large_cell": 0.41}}], "by_fermi_level_in_HSE06": [{"fermi_level": "the host's own trapped hole's", "reaction": "Hf_Ga(+1) + N_O(+4) + 2 e⁻ → Hf_Ga–N_O(+3)", "binding_eV": {"HSE06": -2.39}}, {"fermi_level": "mid-gap", "reaction": "Hf_Ga(+1) + N_O(0) + e⁻ → Hf_Ga–N_O(0)", "binding_eV": {"HSE06": 0.04}}, {"fermi_level": "the conduction band's bottom", "reaction": "Hf_Ga(+1) + N_O(-1) → Hf_Ga–N_O(0)", "binding_eV": {"HSE06": 0.42}}], "between_neutral_defects_in_HSE06": {"binding_eV": {"HSE06": 2.13}, "with_their_carriers_in_the_crystal": ["Hf_Ga(+1)"]}, "further_apart_in_r2SCAN": {"charge": 0, "about": "Some pairings beyond nearest neighbours, on the nearest pair's kinds of site, each relaxed once at its spin, with no search. A negative energy means that it's bound more strongly.", "pairings": [{"sites_apart_Å": 3.64, "energy_above_the_nearest_pair_eV": {"r2SCAN": -0.01}}]}}, "stable_charges_in_HSE06": [3, 2, 1, 0], "charge_transition_levels": [{"transition": "(+3/+2)", "above_valence_band_eV": {"HSE06": 0.92, "PBE0": 1.31, "r2SCAN": 0.01, "r2SCAN_in_the_large_cell": 0.03}, "below_conduction_band_in_HSE06_eV": 3.26}, {"transition": "(+2/+1)", "above_valence_band_eV": {"HSE06": 1.34, "PBE0": 1.72, "r2SCAN": 0.29, "r2SCAN_in_the_large_cell": 0.3}, "below_conduction_band_in_HSE06_eV": 2.84}, {"transition": "(+1/0)", "above_valence_band_eV": {"HSE06": 1.69, "PBE0": 2.09, "r2SCAN": 0.95, "r2SCAN_in_the_large_cell": 0.96}, "below_conduction_band_in_HSE06_eV": 2.49}], "parts_alone": {"Hf_Ga": {"stable_charges_in_HSE06": [1], "charge_transition_levels": []}, "N_O": {"stable_charges_in_HSE06": [4, 2, 1, 0, -1], "charge_transition_levels": [{"transition": "(+4/+2)", "above_valence_band_eV": {"HSE06": 0.97, "PBE0": 1.35, "r2SCAN": 0.0, "r2SCAN_in_the_large_cell": 0.0}, "below_conduction_band_in_HSE06_eV": 3.21}, {"transition": "(+2/+1)", "above_valence_band_eV": {"HSE06": 1.22, "PBE0": 1.61, "r2SCAN": 0.31, "r2SCAN_in_the_large_cell": 0.31}, "below_conduction_band_in_HSE06_eV": 2.96}, {"transition": "(+1/0)", "above_valence_band_eV": {"HSE06": 1.61, "PBE0": 1.99, "r2SCAN": 0.55, "r2SCAN_in_the_large_cell": 0.57}, "below_conduction_band_in_HSE06_eV": 2.58}, {"transition": "(0/-1)", "above_valence_band_eV": {"HSE06": 2.48, "PBE0": 2.87, "r2SCAN": 1.72, "r2SCAN_in_the_large_cell": 1.73}, "below_conduction_band_in_HSE06_eV": 1.71}], "levels_of_metastable_charges_between": [{"transition": "(+4/+3)", "above_valence_band_eV": {"HSE06": 1.07, "PBE0": 1.46, "r2SCAN": 0.09, "r2SCAN_in_the_large_cell": 0.08}, "below_conduction_band_in_HSE06_eV": 3.11}, {"transition": "(+3/+2)", "above_valence_band_eV": {"HSE06": 0.87, "PBE0": 1.25, "r2SCAN": -0.08, "r2SCAN_in_the_large_cell": -0.08}, "below_conduction_band_in_HSE06_eV": 3.31}]}}, "states": [{"method": "HSE06", "charge": 3, "stable_for_fermi_levels_eV": [0.0, 0.92], "net_spin_μB": 1, "structure": "One Hf lies on a 6-fold site of Ga, with 5 O at 2.00 to 2.13 Å and 1 N at 2.24 Å. One N lies 0.98 Å from a 3-fold site of O, with 1 O at 1.34 Å, 1 Ga at 1.97 Å and 1 Hf at 2.24 Å. Those two atoms are 2.24 Å apart. Of the host's other atoms, these have drawn apart: Ga–O from 1.94 to 3.01 Å. Its largest moments, in μB, are 0.67 on N and 0.25 on O.", "energy_eV": {"HSE06": -11761.946}, "of_which_Kumagai_Oba_correction_eV": 1.768, "nearest_atoms": ["Hf -0.52 -0.52 0.84", "N 0.52 0.52 -0.84", "O 1.75 0.11 -1.17", "Ga -0.55 1.07 -2.40", "O -2.45 -0.39 0.34", "O -0.14 -2.05 -0.42", "O -0.63 -1.97 2.26", "O 1.46 -0.41 1.59", "O -0.66 1.18 2.12"], "next_state_found": {"method": "HSE06", "higher_by_eV": {"HSE06": 0.18}, "net_spin_μB": 1, "structure": "One Hf lies on a 6-fold site of Ga, with 5 O at 2.01 to 2.13 Å and 1 N at 2.51 Å. One N lies 0.62 Å from a 3-fold site of O, with 1 O at 1.33 Å, 2 Ga at 1.98 to 2.20 Å and 1 Hf at 2.51 Å. One O lies between the sites, with 1 N at 1.33 Å and 2 Ga at 1.99 to 2.50 Å. A 3-fold site of O is empty, 4.77 Å from the Hf, 2.48 Å from the N and 1.23 Å from the O. Its largest moments, in μB, are 0.57 on N and 0.32 on O."}}, {"method": "HSE06", "charge": 2, "stable_for_fermi_levels_eV": [0.92, 1.34], "net_spin_μB": 0, "structure": "One Hf lies on a 6-fold site of Ga, with 5 O at 2.00 to 2.18 Å and 1 N at 2.19 Å. One N lies 0.64 Å from a 3-fold site of O, with 1 O at 1.50 Å, 2 Ga at 1.97 to 1.98 Å and 1 Hf at 2.19 Å. Those two atoms are 2.19 Å apart.", "energy_eV": {"HSE06": -11761.022}, "of_which_Kumagai_Oba_correction_eV": 0.918, "nearest_atoms": ["Hf 1.08 0.00 -0.19", "N -1.08 0.00 0.19", "O -1.37 0.00 1.66", "Ga -1.99 1.55 -0.63", "Ga -1.98 -1.55 -0.64", "O 1.28 1.62 -1.33", "O 1.28 -1.62 -1.33", "O 2.97 -0.01 0.57", "O 0.88 -1.56 1.31", "O 0.88 1.56 1.32"], "next_state_found": {"method": "HSE06", "higher_by_eV": {"HSE06": 0.49}, "net_spin_μB": 0, "structure": "One Hf lies on a 6-fold site of Ga, with 5 O at 2.02 to 2.17 Å and 1 N at 2.23 Å. One N lies 0.53 Å from a 3-fold site of O, with 1 O at 1.48 Å, 2 Ga at 1.93 to 2.08 Å and 1 Hf at 2.23 Å. One O lies between the sites, with 1 N at 1.48 Å and 2 Ga at 1.90 to 2.26 Å. A 3-fold site of O is empty, 4.61 Å from the Hf, 2.57 Å from the N and 1.14 Å from the O."}}, {"method": "HSE06", "charge": 1, "stable_for_fermi_levels_eV": [1.34, 1.69], "net_spin_μB": 1, "structure": "One Hf lies on a 6-fold site of Ga, with 5 O at 2.01 to 2.17 Å and 1 N at 2.12 Å. One N lies on a 3-fold site of O, with 2 Ga at 1.88 Å and 1 Hf at 2.12 Å. Those two atoms are 2.12 Å apart. Its largest moments, in μB, are 0.85 on N.", "energy_eV": {"HSE06": -11759.682}, "of_which_Kumagai_Oba_correction_eV": 0.313, "nearest_atoms": ["Hf 1.05 0.00 0.12", "N -1.05 0.00 -0.12", "Ga -2.02 1.58 -0.43", "Ga -2.02 -1.58 -0.43", "O 1.33 1.62 -1.04", "O 1.33 -1.62 -1.03", "O 2.98 0.00 0.89", "O 0.83 -1.54 1.62", "O 0.82 1.54 1.62", "O -1.50 0.01 2.50"], "next_state_found": {"method": "HSE06", "higher_by_eV": {"HSE06": 0.26}, "net_spin_μB": 1, "structure": "One Hf lies on a 6-fold site of Ga, with 5 O at 2.02 to 2.14 Å and 1 N at 2.13 Å. One N lies on a 3-fold site of O, with 2 Ga at 1.88 to 1.97 Å and 1 Hf at 2.13 Å. Those two atoms are 2.13 Å apart. Its largest moments, in μB, are 0.87 on N."}}, {"method": "HSE06", "charge": 0, "stable_for_fermi_levels_eV": [1.69, 4.18], "net_spin_μB": 0, "structure": "One N lies on a 4-fold site of O, with 3 Ga at 1.86 to 2.00 Å and 1 Hf at 2.10 Å. One Hf lies on a 6-fold site of Ga, with 5 O at 2.01 to 2.19 Å and 1 N at 2.10 Å. Those two atoms are 2.10 Å apart.", "energy_eV": {"HSE06": -11757.991}, "of_which_Kumagai_Oba_correction_eV": 0, "nearest_atoms": ["N -0.07 -0.76 0.72", "Hf 0.07 0.76 -0.72", "Ga -1.42 -0.72 2.00", "Ga 1.73 -0.75 1.48", "Ga 0.04 -2.25 -0.60", "O 0.45 -0.77 -1.97", "O -1.95 0.82 -1.07", "O 0.40 2.44 -1.91", "O 2.05 0.92 -0.04", "O -0.11 2.38 0.73", "O 1.98 -2.30 0.00"], "next_state_found": {"method": "HSE06", "higher_by_eV": {"HSE06": 0.06}, "net_spin_μB": 0, "structure": "One Hf lies on a 6-fold site of Ga, with 5 O at 2.03 to 2.17 Å and 1 N at 2.07 Å. One N lies on a 4-fold site of O, with 3 Ga at 1.86 to 1.99 Å and 1 Hf at 2.07 Å. Those two atoms are 2.07 Å apart."}}], "search": {"charges_tried": [-2, -1, 0, 1, 2, 3, 4, 5, 6], "r2SCAN_relaxations_in_the_small_cell": 559, "r2SCAN_relaxations_in_the_main_cell": 50, "HSE06_relaxations": 19}, "host_crystal": {"lattice": "relaxed in r²SCAN", "primitive_cell_Å": ["0.0000 3.0389 0.0000", "-1.3883 0.0000 5.6397", "6.1273 -1.5195 0.0024"], "atoms_Å": ["Ga 0.7000 0.0000 1.6630", "Ga 4.0390 1.5195 3.9792", "Ga 3.9246 0.0000 1.0480", "Ga 0.8144 1.5195 4.5941", "O 1.1667 0.0000 3.4363", "O 3.5723 1.5195 2.2059", "O 2.0360 0.0000 0.3591", "O 2.7030 1.5195 5.2830", "O 5.0319 0.0000 4.2674", "O -0.2929 1.5195 1.3748"], "static_permittivity_in_r2SCAN_xx_yy_zz": [10.2, 10.4, 12.2], "supercells": {"small": {"atoms": 80, "nearest_image_Å": 9.5}, "main": {"atoms": 170, "nearest_image_Å": 12.6, "matrix": [[-2, -2, -1], [-4, 1, 0], [1, -1, -2]], "k_point": [0.23, -0.188, -0.083]}, "large": {"atoms": 340, "nearest_image_Å": 16.3}}}, "notes_on_the_results": {"notes_with_values_in_HSE06_unless_they_name_another_method": ["Hf_Ga–N_O(+5) has a state in which atoms of the host have joined or left their sites, which isn't counted, whether the host or a guest holds the further holes. It would lie under the less positive charges for a Fermi level below 0.66 eV.", "Hf_Ga–N_O(+6) has a state in which atoms of the host have joined or left their sites, which isn't counted, whether the host or a guest holds the further holes. It would lie under the less positive charges for a Fermi level below 0.50 eV.", "N_O(+5) has a state in which atoms of the host have joined or left their sites, which isn't counted, whether the host or a guest holds the further holes. It would lie under the less positive charges for a Fermi level below 1.03 eV.", "In HSE06 the host traps a hole by itself, 0.24 eV from the band's edge, so a further one that a defect holds no more than 0.05 eV deeper isn't counted."]}, "run_times": ["search of many r²SCAN relaxations, four at a time, in the small cell, 12 runs (80 atoms): 850 to 3,090 s each on 16 vCPUs (AMD EPYC).", "r²SCAN relaxation, in the main cell, 52 runs: 52 to 572 s each on 8 vCPUs (AMD EPYC, Intel Xeon).", "HSE06 band edges, in the primitive cell (10 atoms): 16 s on 32 vCPUs (AMD EPYC).", "r²SCAN band edges, in the primitive cell, 2 runs (10 atoms): 4 to 44 s each on 32 vCPUs (AMD EPYC).", "HSE06 relaxation, in the main cell, 20 runs: 7 to 19 s each on one H100.", "r²SCAN relaxation, in the large cell: 58 s on 32 vCPUs (AMD EPYC).", "r²SCAN relaxation, in the large cell, 5 runs: 6 to 12 s each on one H100.", "PBE0 relaxation, in the main cell, 6 runs: 6 to 10 s each on one H100.", "PBE0 band edges, in the primitive cell (10 atoms): 13 s on 32 vCPUs (AMD EPYC)."]}